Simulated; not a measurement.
{"material": "amorphous SiO₂/largely crystalline HfO₂ with an oxide layer of 75% Mg and 25% Ta", "family": "dipole layers between amorphous silica and largely crystalline hafnia", "design": {"dopant": "Mg", "codopant": "Ta", "share": 25}, "added_cations_1e14_per_cm2": {"Mg": 5.44, "Ta": 1.81}, "method": "Learned potentials made this structure. NEP89 quenched the two films, and PET-MAD relaxed them, and then, with every mass set to 25 u, melted the middle of the stack at 5000 K, held it at 3200 K for 4.5 ps, cooled it to 1400 K in 9 ps and then to 100 K, and relaxed it. r²SCAN at 500 eV (PAW, Γ point, dipole correction) then relaxed it for up to 12 steps, towards 0.12 eV/Å. Atoms tagged 0 stayed where the potentials put them, and those tagged 2 moved as one body. The undoped stacks' and crystalline oxides' values were calculated beforehand in the DFT code, with the same PAW files. A threshold shift is the vacuum step of a blank, which is the same stack with a layer of HfO₂, less this stack's.", "check_against_measurements": "This method missed its check: for six elements, differences between mean shifts were 0.32 V off, where 0.25 was allowed and predicting no change gives 0.44. That supports a large change's direction, and not its size. The other quantities are unchecked.", "limits": "There is no silicon channel, gate metal or fixed charge, and the layer was put at the interface by hand. The potentials have no explicit long-range electrostatics. PET-MAD's energies favour large dipoles more than r²SCAN's do, so it probably exaggerates differences between layers. The slab's free faces can set its gap. The melt's height is fixed by an assumed volume for each oxide, which the added thickness mostly repeats.", "note": "This is one small glass. Its step scatters from glass to glass by 0.6 to 1.2 V, depending on the layer, so only the mean of many is a prediction. A state's shares are as the DFT code divides it among the atoms, and another division would give other shares.", "zero_of_the_shifts": "The blank only adds HfO₂ to HfO₂, which should shift nothing, yet its vacuum step lies 0.26 ± 0.05 V from that of the stack with no layer, for an unknown cause. So the zero of these shifts is unsure by about that much, and those from the blank were mostly more negative than the measured ones.", "threshold_shift_of_all_cells_V": {"mean": -0.267, "standard_error": 0.081, "cells": 128, "mean_from_the_stack_with_no_layer": -0.003}, "r2SCAN": {"vacuum_step_hafnia_less_silica_eV": -1.774, "slab_gap_eV": 4.013, "highest_filled_state_shares": {"O": 0.94, "Si": 0.03, "Hf": 0.0, "Mg": 0.01, "Ta": 0.01}, "lowest_empty_state_shares": {"O": 0.39, "Si": 0.0, "Hf": 0.52, "Mg": 0.0, "Ta": 0.08}, "threshold_shift_V": -0.017, "largest_force_left_eV_per_angstrom": 0.109, "dopants": {"Mg": {"effective_coordination_number": 4.19, "oxygen_bond_angstrom": 2.014, "share_of_its_oxygens_on_Si": 0.41, "share_of_its_oxygens_on_Hf": 0.71}, "Ta": {"effective_coordination_number": 4.89, "oxygen_bond_angstrom": 1.936, "share_of_its_oxygens_on_Si": 0.18, "share_of_its_oxygens_on_Hf": 0.73}}, "Si_O_Si_bridges": 42, "oxygens_on_one_Si": 12, "O_O_bonds": 0}, "structure_from_the_learned_potentials": {"cell_angstrom": [10.5, 10.5, 29.0], "elements": "O O Si O Si O Si O O O O Si O Si O O Si O O O O O O Si O O O O Si O O O Si Si Si O O Si O O Si O Si O O Si Si O O Si O Si Si O Si Si O O O O O O O O O O O Si O O Si Si Hf O O Hf O Hf Hf O O O O O O Hf O Hf O O O O O Hf Hf O Hf Hf O O Hf Hf O O Hf Hf Hf O O Hf O Hf O O O O O O Hf Hf O O O Hf O Hf O O O O O O O O O O O O Hf O O O Hf Hf O O Mg Mg O O O Mg Mg Mg Ta O O Ta O O Mg O O", "tags": "1110001100010010101011111100111101111010010011000101000010111001101101012222221122122222112122221221112112112121112222121212112111211111211211211111111111111111111", "positions_angstrom": [[4.173, 3.051, 9.754], [2.863, 5.407, 10.298], [1.771, 6.34, 11.062], [10.055, 2.446, 9.225], [4.059, 4.326, 6.275], [10.076, 6.903, 8.067], [2.317, 6.645, 14.195], [6.499, 2.976, 10.749], [9.13, 8.247, 6.188], [6.52, 6.773, 8.03], [8.006, 0.011, 6.12], [5.499, 8.372, 11.713], [5.602, 4.932, 6.209], [1.937, 6.441, 5.967], [1.43, 7.533, 9.997], [5.473, 0.71, 6.858], [5.078, 5.675, 13.378], [7.048, 4.171, 8.262], [6.995, 2.832, 13.314], [9.766, 10.467, 7.973], [8.677, 0.455, 10.414], [5.528, 8.183, 10.115], [4.5, 9.48, 12.315], [3.126, 1.845, 9.64], [5.34, 5.221, 9.788], [1.619, 0.137, 15.543], [3.003, 5.303, 5.429], [2.064, 6.485, 7.592], [9.603, 0.11, 11.705], [4.952, 4.269, 12.554], [1.845, 2.677, 10.199], [1.186, 5.865, 14.988], [3.913, 1.186, 6.702], [8.39, 8.114, 11.59], [6.699, 4.313, 9.84], [9.714, 9.002, 11.774], [2.166, 6.88, 12.552], [9.46, 9.825, 6.483], [7.888, 5.087, 10.567], [7.665, 1.368, 8.315], [1.809, 9.397, 6.224], [8.102, 7.801, 10.03], [6.841, 5.403, 7.206], [6.835, 9.361, 8.234], [8.605, 6.863, 12.555], [0.365, 2.32, 10.659], [6.793, 7.977, 9.089], [0.389, 10.054, 5.699], [3.007, 0.001, 5.992], [2.063, 1.315, 14.463], [3.948, 2.685, 5.983], [3.903, 4.61, 9.363], [1.074, 7.456, 8.428], [0.328, 6.162, 5.662], [9.141, 1.09, 8.989], [9.542, 6.713, 6.54], [7.027, 8.944, 12.132], [3.537, 4.511, 7.756], [3.408, 0.57, 10.574], [4.939, 1.564, 12.413], [0.425, 5.508, 11.211], [3.166, 1.264, 8.147], [1.465, 8.93, 7.787], [2.507, 0.59, 13.062], [5.236, 6.951, 12.388], [2.218, 7.992, 5.462], [8.946, 0.609, 13.086], [5.818, 2.912, 12.226], [8.254, 5.712, 6.427], [0.497, 0.801, 11.263], [6.946, 0.243, 7.364], [3.811, 0.443, 12.125], [9.941, 8.684, 23.134], [2.937, 2.187, 21.565], [8.186, 4.591, 23.56], [8.19, 0.777, 22.045], [9.936, 2.189, 21.562], [4.688, 0.777, 22.048], [4.532, 4.538, 17.913], [8.102, 5.208, 16.37], [2.938, 7.435, 21.548], [1.189, 9.829, 23.566], [2.271, 8.521, 17.906], [8.192, 9.833, 23.566], [9.94, 4.908, 21.746], [6.44, 8.686, 23.138], [6.438, 10.162, 21.756], [1.191, 6.023, 22.028], [6.403, 5.631, 14.298], [10.257, 9.587, 19.11], [4.686, 9.832, 23.571], [7.75, 8.478, 19.578], [9.944, 7.435, 21.546], [2.94, 3.44, 23.146], [6.439, 3.444, 23.141], [8.187, 2.147, 23.517], [3.258, 1.784, 19.181], [9.938, 3.441, 23.144], [9.941, 10.162, 21.75], [7.212, 9.767, 17.45], [6.3, 8.555, 16.254], [9.237, 4.979, 11.955], [4.69, 2.145, 23.522], [6.6, 4.696, 18.602], [6.425, 6.885, 19.302], [1.189, 0.776, 22.044], [9.945, 1.019, 19.258], [1.176, 6.718, 19.891], [1.189, 7.387, 23.504], [9.789, 7.763, 19.468], [1.19, 4.585, 23.562], [7.225, 3.836, 15.07], [7.959, 0.855, 19.952], [5.034, 8.531, 19.222], [6.439, 4.908, 21.74], [8.192, 7.393, 23.499], [6.434, 2.188, 21.561], [2.941, 4.905, 21.748], [3.017, 7.285, 19.319], [8.19, 6.026, 22.026], [3.783, 5.902, 14.317], [4.691, 4.59, 23.562], [8.366, 6.05, 19.785], [2.939, 8.684, 23.136], [1.378, 1.264, 19.786], [4.875, 1.558, 16.277], [1.185, 2.142, 23.518], [4.622, 6.046, 19.853], [5.53, 3.542, 16.252], [10.5, 4.182, 17.429], [6.441, 7.438, 21.547], [9.777, 1.179, 17.39], [3.267, 3.016, 17.582], [0.793, 2.295, 14.491], [8.648, 3.252, 19.058], [9.91, 6.639, 17.805], [4.693, 7.392, 23.499], [2.451, 8.08, 15.013], [6.7, 2.802, 19.524], [2.939, 10.16, 21.752], [8.61, 2.49, 15.521], [4.816, 0.733, 19.986], [4.69, 6.024, 22.027], [6.402, 10.04, 19.277], [6.326, 1.571, 17.996], [4.571, 9.406, 15.791], [7.348, 10.211, 13.814], [9.457, 2.445, 13.662], [4.677, 3.334, 19.558], [7.571, 8.409, 14.807], [10.027, 3.071, 11.813], [10.454, 2.61, 16.274], [1.12, 5.761, 16.926], [7.917, 1.011, 16.674], [8.865, 4.937, 18.059], [3.574, 0.469, 17.548], [2.982, 5.872, 17.83], [2.776, 9.395, 16.348], [3.469, 1.911, 14.974], [6.428, 0.71, 15.296], [8.208, 6.526, 14.48], [6.078, 6.921, 17.325], [8.895, 4.594, 13.874]]}, "structure_after_r2SCAN": {"cell_angstrom": [10.5, 10.5, 29.0], "elements": "O O Si O Si O Si O O O O Si O Si O O Si O O O O O O Si O O O O Si O O O Si Si Si O O Si O O Si O Si O O Si Si O O Si O Si Si O Si Si O O O O O O O O O O O Si O O Si Si Hf O O Hf O Hf Hf O O O O O O Hf O Hf O O O O O Hf Hf O Hf Hf O O Hf Hf O O Hf Hf Hf O O Hf O Hf O O O O O O Hf Hf O O O Hf O Hf O O O O O O O O O O O O Hf O O O Hf Hf O O Mg Mg O O O Mg Mg Mg Ta O O Ta O O Mg O O", "tags": "1110001100010010101011111100111101111010010011000101000010111001101101012222221122122222112122221221112112112121112222121212112111211111211211211111111111111111111", "positions_angstrom": [[4.278, 3.036, 9.72], [2.929, 5.374, 10.278], [1.851, 6.298, 11.047], [10.055, 2.446, 9.225], [4.059, 4.326, 6.275], [10.076, 6.903, 8.067], [2.548, 6.529, 14.183], [6.613, 2.963, 10.751], [9.13, 8.247, 6.188], [6.52, 6.773, 8.03], [8.006, 0.011, 6.12], [5.683, 8.315, 11.759], [5.602, 4.932, 6.209], [1.937, 6.441, 5.967], [1.47, 7.497, 9.997], [5.473, 0.71, 6.858], [5.393, 5.64, 13.473], [7.048, 4.171, 8.262], [7.295, 2.806, 13.302], [9.766, 10.467, 7.973], [8.734, 0.446, 10.43], [5.581, 8.166, 10.162], [4.699, 9.433, 12.346], [3.242, 1.824, 9.64], [5.393, 5.216, 9.821], [2.139, 0.041, 15.657], [3.003, 5.303, 5.429], [2.064, 6.485, 7.592], [9.749, 0.006, 11.627], [5.229, 4.235, 12.662], [1.938, 2.633, 10.161], [1.534, 5.625, 14.993], [3.913, 1.186, 6.702], [8.535, 8.012, 11.506], [6.753, 4.31, 9.845], [9.864, 8.9, 11.613], [2.31, 6.761, 12.548], [9.46, 9.825, 6.483], [7.981, 5.061, 10.53], [7.665, 1.368, 8.315], [1.809, 9.397, 6.224], [8.136, 7.757, 9.968], [6.841, 5.403, 7.206], [6.835, 9.361, 8.234], [8.794, 6.752, 12.448], [0.468, 2.234, 10.591], [6.793, 7.977, 9.089], [0.389, 10.054, 5.699], [3.007, 0.001, 5.992], [2.461, 1.192, 14.518], [3.948, 2.685, 5.983], [3.971, 4.593, 9.348], [1.074, 7.456, 8.428], [0.328, 6.162, 5.662], [9.141, 1.09, 8.989], [9.542, 6.713, 6.54], [7.226, 8.865, 12.14], [3.537, 4.511, 7.756], [3.624, 0.576, 10.578], [5.182, 1.523, 12.439], [0.515, 5.44, 11.171], [3.166, 1.264, 8.147], [1.465, 8.93, 7.787], [2.764, 0.519, 13.069], [5.537, 6.884, 12.44], [2.218, 7.992, 5.462], [9.211, 0.452, 13.076], [6.059, 2.872, 12.276], [8.254, 5.712, 6.427], [0.626, 0.692, 11.12], [6.946, 0.243, 7.364], [4.058, 0.41, 12.118], [10.612, 8.264, 23.141], [3.608, 1.766, 21.572], [8.857, 4.17, 23.568], [8.861, 0.356, 22.053], [10.606, 1.769, 21.569], [5.359, 0.356, 22.056], [5.178, 4.287, 18.03], [8.642, 4.945, 16.461], [3.608, 7.014, 21.556], [1.86, 9.408, 23.573], [2.906, 8.224, 17.921], [8.863, 9.413, 23.574], [10.61, 4.487, 21.753], [7.111, 8.265, 23.145], [7.109, 9.741, 21.764], [1.862, 5.602, 22.036], [6.714, 5.603, 14.429], [10.88, 9.237, 19.088], [5.357, 9.412, 23.578], [8.379, 8.122, 19.474], [10.615, 7.015, 21.553], [3.61, 3.02, 23.154], [7.109, 3.023, 23.149], [8.858, 1.727, 23.525], [3.908, 1.434, 19.225], [10.608, 3.021, 23.151], [10.611, 9.741, 21.757], [7.482, 9.397, 17.327], [6.648, 8.032, 16.227], [9.358, 4.831, 11.881], [5.361, 1.725, 23.529], [7.274, 4.359, 18.696], [7.069, 6.524, 19.349], [1.86, 0.355, 22.051], [10.545, 0.668, 19.207], [1.832, 6.382, 19.914], [1.86, 6.966, 23.512], [10.464, 7.399, 19.48], [1.86, 4.164, 23.569], [7.678, 3.734, 15.087], [8.589, 0.449, 19.94], [5.652, 8.156, 19.318], [7.11, 4.488, 21.748], [8.863, 6.972, 23.507], [7.105, 1.767, 21.569], [3.612, 4.485, 21.755], [3.66, 6.955, 19.31], [8.861, 5.605, 22.034], [4.072, 5.927, 14.343], [5.361, 4.169, 23.57], [9.034, 5.708, 19.828], [3.61, 8.263, 23.144], [2.01, 0.904, 19.748], [5.281, 1.489, 16.28], [1.856, 1.722, 23.526], [5.25, 5.667, 19.873], [6.041, 3.428, 16.3], [11.063, 3.79, 17.409], [7.112, 7.018, 21.555], [10.149, 0.791, 17.358], [3.936, 2.707, 17.662], [1.144, 2.107, 14.513], [9.293, 2.884, 19.106], [10.564, 6.251, 17.853], [5.364, 6.971, 23.507], [2.557, 7.969, 15.0], [7.331, 2.438, 19.554], [3.61, 9.739, 21.76], [8.979, 2.279, 15.495], [5.456, 0.351, 19.99], [5.36, 5.604, 22.034], [7.004, 9.666, 19.227], [6.898, 1.33, 17.982], [4.942, 8.803, 15.671], [7.637, 10.022, 13.854], [9.845, 2.258, 13.655], [5.327, 2.989, 19.642], [7.968, 8.217, 14.817], [10.198, 2.951, 11.812], [10.811, 2.242, 16.276], [1.7, 5.359, 16.905], [8.274, 0.71, 16.616], [9.467, 4.582, 18.098], [4.207, 0.161, 17.484], [3.562, 5.532, 17.867], [3.232, 9.139, 16.338], [3.865, 1.838, 14.971], [6.732, 0.566, 15.27], [8.64, 6.426, 14.376], [6.469, 6.455, 17.413], [9.204, 4.548, 13.854]]}, "run_times": ["melt and quench of 2 cells with the learned potential PET-MAD, 64 runs (163 atoms): 2,509 to 5,820 s each on 4 vCPUs (AMD EPYC, Intel Xeon).", "r²SCAN relaxation, 128 runs (163 atoms): 96 to 949 s each on 16 vCPUs (AMD EPYC, Intel Xeon).", "HSE06 single point, 4 runs (163 atoms): 372 to 1,101 s each on 16 vCPUs (AMD EPYC, Intel Xeon)."]}